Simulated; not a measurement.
{"formula": "CePaN2Se", "space_group": "Cm", "property": "relaxed structure and formation energy", "method": {"name": "r²SCAN", "program": "dft", "known_error": "On compounds of Pa to Cm in our tests, with or without rVV10, it missed over 50 measured formation enthalpies by 0.07 to 0.08 eV per atom and 147 volumes by 2.2% on average. Its competing phases and elements may have used any of our builds. Put on one zero, their energies agreed within 0.13 meV per atom in nine of ten, but about one magnetic run in fifty ended in another state."}, "notes": ["A learned potential took the relaxation's first steps, and DFT finished it. No distortion of lower symmetry was looked for, except any that an order of spins or orbitals brings, so the crystal may be unstable against one.", "The values with spin–orbit coupling rest on a further run, with no atom moved and the spins started along c. All the others leave it out. With Pa to Cm we haven't tested the coupling's effect on the formation energy against measurement, and it can differ much between functionals and between programs.", "The hull is built from a list of measured and predicted phases of these elements, in the same method. Most of those were relaxed by a learned potential and then loosely by DFT, which in a few left the potential's cell as it was.", "In our tests the cohesive energies of Th to Cm missed by up to 1 eV per atom.", "A label such as N1 counts that element's sites, in the structure's order.", "The crystal's structure is within 0.1 Å of space group Amm2.", "Few compounds of Pa have been made, so a missing competing phase is likelier than usual.", "r²SCAN leaves the 4f electron of trivalent Ce at the Fermi level, which can make an insulator a metal. A partly filled 4f shell has several states in r²SCAN, and a calculation can end in one that is up to 0.1 eV per atom above the lowest.", "Protactinium has no stable isotope, so this crystal is radioactive.", "Its two gaps alone don't show whether spin–orbit coupling has inverted the bands.", "Beside the open 4f shell of trivalent Ce, Eu or Yb, the gap in r²SCAN usually opens at the 4f levels, and was 4 to 8 times too narrow in our tests on five oxides.", "r²SCAN can choose the wrong magnetic order, or give one to a crystal that really has none.", "The moment on Ce is the spin alone, without the orbital moment, which opposes the spin and is usually larger."], "caution": "Some of these results are doubtful; see the notes after them.", "values": {"formation_energy_eV_per_atom": -2.061, "energy_above_hull_meV_per_atom": 0, "cohesive_energy_eV_per_atom": 6.55, "band_gap_eV": 0.18, "gap_is_direct": false, "least_direct_gap_eV": 0.2, "density_g_per_cm3": 7.84, "volume_Å3_per_atom": 20.24, "magnetic_order": "ferromagnetic", "kind_of_order_is_decided_in_this_method": false, "net_moment_μB_per_formula_unit": 1.0, "formation_energy_with_spin_orbit_eV_per_atom": -2.075, "band_gap_with_spin_orbit_eV": 0.14, "dimensions_of_bonding": 3, "is_polar": true, "nearest_neighbours_Å": {"Pa–N": 2.2, "Ce–N": 2.41, "Pa–Se": 3.05}, "neighbours": {"Ce": "4 N (1 at 2.41, 1 at 2.43 and 2 at 2.47 Å) and 4 Se (2 at 3.28 and 2 at 3.31 Å)", "Pa": "4 N at 2.20 Å and 2 Se at 3.05 Å [1 more Se at 3.89 Å]", "N1": "2 Pa at 2.20 Å (140° apart) and 2 Ce at 2.47 Å", "N2": "2 Pa at 2.20 Å and 2 Ce at 2.41 and 2.43 Å", "Se": "2 Pa at 3.05 Å and 4 Ce (2 at 3.28 and 2 at 3.31 Å)"}, "shortest_distances_of_other_pairs_Å": {"Ce–Pa": 3.62, "Ce–Ce": 3.94, "Pa–Pa": 3.94}, "lowest_mixture_of_other_formulas": [{"formula": "Ce3NSe3", "space_group": "Pnma", "share_of_atoms": 0.467, "formation_energy_eV_per_atom": -2.153, "structure_is_from": "the Materials Project"}, {"formula": "Pa7N12", "space_group": "R-3", "share_of_atoms": 0.372, "formation_energy_eV_per_atom": -1.9, "structure_is_by_analogy": true}, {"formula": "Pa16N25", "space_group": "R3", "share_of_atoms": 0.161, "formation_energy_eV_per_atom": -1.964, "structure_is_by_analogy": true}], "energy_above_that_mixture_meV_per_atom": -33}, "structure": {"cell": {"a": 12.432, "b": 3.943, "c": 4.13, "beta": 90.17}, "sites": [["Ce", "2a", 0, 0, 0], ["Pa", "2a", 0.32, 0, 0.5008], ["N", "2a", 0.3808, 0, 0.0014], ["N", "2a", 0.8989, 0, 0.5013], ["Se", "2a", 0.6326, 0, 0.5062]], "relaxed_in": "r²SCAN", "before_relaxation": {"source": "a calculated one from the Alexandria database", "space_group": "I4mm", "cell": {"a": 3.903, "c": 12.354}, "sites": [["Ce", "2a", 0, 0, 0], ["Pa", "2a", 0, 0, 0.3091], ["N", "4b", 0, 0.5, 0.3938], ["Se", "2a", 0, 0, 0.6553]]}}, "notes_on_the_results": {"notes": ["The crystal's relaxation moved far from the starting structure.", "The crystal's relaxation began in space group I4mm with 5 atoms in the primitive cell, and didn't keep that symmetry.", "Through its 4 N and 4 Se, Ce shares faces with 4 Ce, edges with 6 Pa, and corners with 4 Ce and 4 Pa. Through its 4 N and 2 Se, Pa shares edges with 6 Ce and 2 Pa, and corners with 4 Ce and 2 Pa (Pa–N–Pa 140°).", "The formation energy is relative to fcc Ce, tetragonal Pa, N₂ molecules and trigonal Se.", "No other structure of this formula was found to lie lower.", "The magnetic order is undecided, since the lowest states are too close to rank with confidence.", "The gap depends on the order: in r²SCAN and on the same k-points, another state, with opposed spins and no net moment, has a gap that is 0.06 eV wider.", "The band gap is indirect, from Γ to a point near k = (0.47, 0, 0.02). At their nearest, the two edges' k-points lie 0.24 Å⁻¹ apart. Both edges of the gap belong to the majority spin. The least direct gap within one spin lies at a point near k = (0.33, 0, 0.02). Here k is in the reciprocal axes of the conventional cell.", "The search for the ground state has two passes, and its times and messages cover both. That descent is used where it ends clearly lower. The competing phases had no such descent, so a magnetic one may have a lower state too, which would raise the crystal against it.", "The filling of the orbitals can lower the symmetry, and so split sites and k-points that would be equivalent. The space group, polarity and names of k-points here are those of the structure with any slight distortion averaged out."]}, "run_times": {"relaxation_and_ground_state": ["The learned potential PET-MAD, first guess at the structure, which DFT may not use (5 atoms): 10 s on 4 vCPUs (Intel Xeon).", "r²SCAN single point, 23 runs (spin-polarised): from 28 s (5 atoms, 400 k-points, light settings) to 20 min (5 atoms, 480 k-points) on 4 vCPUs (Intel Xeon), summing to 68 min.", "r²SCAN single point, 2 runs (10 atoms, spin-polarised): 56 s (486 k-points) and 65 s (288 k-points, light settings) on 16 vCPUs (AMD EPYC).", "r²SCAN relaxation, 3 runs (5 atoms, spin-polarised): from 62 s (147 k-points, 6 steps) to 6.5 min (400 k-points, 8 steps) on 4 vCPUs (Intel Xeon), summing to 9.9 min.", "r²SCAN single point (5 atoms, 400 k-points, light settings): 11 s on 4 vCPUs (Intel Xeon).", "r²SCAN search for the lowest filling of the orbitals, 17 runs (spin-polarised): from 41 s (5 atoms, 120 k-points, light settings) to 4.6 min (5 atoms, 405 k-points) on 4 vCPUs (Intel Xeon), summing to 31 min.", "r²SCAN relaxation, 6 runs (5 atoms, spin-polarised): from 1.9 min (200 k-points, 5 steps) to 7.7 min (400 k-points, 12 steps) on 4 vCPUs (Intel Xeon), summing to 19 min.", "r²SCAN relaxation (10 atoms, 240 k-points, spin-polarised, 4 steps): 1.9 min on 16 vCPUs (Intel Xeon).", "r²SCAN relaxation, with its SCF unconverged, 4 runs (5 atoms, spin-polarised): from 2.1 min (100 k-points) to 11 min (480 k-points) on 4 vCPUs (Intel Xeon), summing to 22 min.", "r²SCAN single point, 6 runs (light settings): from 13 s (5 atoms, 120 k-points) to 6.7 min (10 atoms, 60 k-points, spin-polarised) on 4 vCPUs (Intel Xeon), summing to 12 min.", "r²SCAN single point with band energies, 3 runs (5 atoms, spin-polarised): from 4.7 min (120 k-points, bands at 16 k-points) to 13 min (480 k-points, bands at 357 k-points) on 4 vCPUs (Intel Xeon), summing to 27 min.", "r²SCAN search for the lowest filling of the orbitals with band energies, 3 runs (5 atoms, spin-polarised): from 1.9 min (120 k-points, bands at 16 k-points) to 6.7 min (480 k-points, bands at 357 k-points) on 4 vCPUs (Intel Xeon), summing to 12 min.", "r²SCAN+SOC single point with band energies, 2 runs (5 atoms, 120 k-points): 5.5 min (bands at 16 k-points) and 16 min (with a search for the band edges over many further k-points) on 4 vCPUs (Intel Xeon).", "r²SCAN+SOC search for the lowest filling of the orbitals with band energies, 2 runs (5 atoms, 120 k-points): 4.7 min (bands at 16 k-points) and 5.5 min (with a search for the band edges over many further k-points) on 4 vCPUs (Intel Xeon).", "Together these used 17 vCPU-hours."]}}